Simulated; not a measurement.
{"material": "In(101) on RuO₂(110) (rutile structure)", "family": "metal films on ceramics with which they would react", "design": {"metal": "In(101)", "substrate": "RuO2(110)"}, "interface": "In(101) on RuO₂(110) (rutile structure)", "metal_structure": "body-centred tetragonal", "model": "A clean film on a clean face, at 0 K. It is strained to a common cell with at least six of its atoms to a layer, and never to a smaller one or a multiple of that, even where the two lattices match, so it usually meets the face at many different sites. The work of adhesion is the work to part them, or twice the metal's surface energy if that is less. The contact angle follows from it by the Young–Dupré equation.", "method": "r²SCAN+rVV10 with PAW at 450 eV, in the DFT code. The learned potential PET-MAD searched for the face's reconstruction and the film's placing, and DFT relaxed the lowest that it found, with the ceramic's lower half held and the film's outer layers rigid. There is no dipole correction. Each material's crystal and surface energy, and an insulator's band edges, were calculated once beforehand, and aren't among this design's timed runs.", "check_against_measurements": {"summary": "This method failed its check. On 45 pairs that would react, changes in the work of adhesion were 1.3 J/m² from those of liquid drops, mostly read at second hand, where 0.45 was allowed and predicting none gives 0.94. Under half of the large changes had the right sign. The drops' works were divided by 0.78, for temperature. A real drop lies on the products of its reaction, while this film lies on the unreacted crystal. The angle was not scored, and the height and any barrier are unchecked.", "properties": {}}, "caution": "Some of these results are doubtful; see the notes after them.", "work_of_adhesion_J_per_m2": 1.03, "work_to_part_J_per_m2": 1.91, "work_to_part_before_sides_relax_J_per_m2": 2.72, "work_to_part_by_PET_MAD_J_per_m2": 1.55, "given_back_as_sides_relax_J_per_m2": {"film": 0.2, "ceramic": 0.6}, "contact_angle_degrees": 0, "metal_surface_energy_J_per_m2": 0.52, "ceramic_surface_energy_mean_of_both_faces_J_per_m2": 1.71, "first_layer_above_highest_ceramic_atom_angstrom": 1.33, "first_layer_to_nearest_ceramic_atom": {"In–O": {"least_angstrom": 2.16, "mean_angstrom": 2.17, "film_atoms": 10, "film_atoms_near_the_least": 10, "near_means_within_angstrom": 0.35}, "In–Ru": {"least_angstrom": 2.94, "mean_angstrom": 2.97, "film_atoms": 10, "film_atoms_near_the_least": 10, "near_means_within_angstrom": 0.35}}, "in_the_top_angstrom_of_a_cell_of_the_bare_face": "1 O", "area_angstrom2": 98.0, "film_principal_strains": [0.0624, -0.0285], "angle_as_laid_between_film_shortest_in_plane_bond_and_face_shortest_repeat_degrees": 53.6, "k_mesh": [4, 2, 1], "crystals": ["RuO₂ is indexed in P42/mnm, with a = 4.467 Å, c = 3.104 Å, as DFT relaxed it. It started from the Crystallography Open Database's entry 9007541, which PET-MAD relaxed first."], "structure_relaxed_by_PET_MAD": {"cell_angstrom": [[-6.317, 3.104, 0.0], [-6.317, -12.415, 0.0], [0.0, 0.0, 29.342]], "elements": ["O", "O", "O", "O", "O", "Ru", "Ru", "Ru", "Ru", "Ru", "Ru", "Ru", "Ru", "Ru", "Ru", "O", "O", "O", "O", "O", "O", "O", "O", "O", "O", "O", "O", "O", "O", "O", "O", "O", "O", "O", "O", "Ru", "Ru", "Ru", "Ru", "Ru", "Ru", "Ru", "Ru", "Ru", "Ru", "O", "O", "O", "O", "O", "O", "O", "O", "O", "O", "O", "O", "O", "O", "O", "O", "O", "O", "O", "O", "Ru", "Ru", "Ru", "Ru", "Ru", "Ru", "Ru", "Ru", "Ru", "Ru", "O", "O", "O", "O", "O", "O", "O", "O", "O", "O", "O", "O", "O", "O", "O", "In", "In", "In", "In", "In", "In", "In", "In", "In", "In", "In", "In", "In", "In", "In", "In", "In", "In", "In", "In", "In", "In", "In", "In", "In", "In", "In", "In", "In", "In", "In", "In", "In", "In", "In", "In", "In", "In", "In", "In"], "positions_angstrom": [[-9.477, -9.313, 5.5], [-9.477, -6.209, 5.5], [-3.16, -6.209, 5.5], [-3.16, -0.001, 5.5], [-3.16, -3.105, 5.5], [-6.318, -9.313, 6.749], [-6.318, -6.209, 6.749], [-6.318, -3.105, 6.749], [-0.001, -0.002, 6.749], [-6.318, -0.002, 6.749], [-9.477, -7.761, 6.582], [-9.477, -4.657, 6.582], [-3.16, -4.657, 6.582], [-3.16, 1.551, 6.582], [-3.16, -1.553, 6.582], [-11.432, -7.761, 6.62], [-5.114, -7.761, 6.62], [-5.114, -4.657, 6.62], [-5.114, 1.55, 6.62], [-5.114, -1.553, 6.62], [-7.522, -7.761, 6.62], [-7.522, -4.658, 6.62], [-7.522, -1.554, 6.62], [-7.522, -10.865, 6.62], [-1.205, -1.554, 6.62], [-9.477, -9.312, 7.896], [-9.477, -6.208, 7.896], [-3.159, -6.208, 7.896], [-3.159, -0.001, 7.896], [-3.159, -3.104, 7.896], [-6.317, -9.312, 8.608], [-6.317, -6.208, 8.608], [-6.317, -3.104, 8.608], [-0.0, -0.0, 8.608], [-6.317, -0.0, 8.608], [-9.476, -9.311, 9.824], [-9.476, -6.208, 9.824], [-3.159, -6.208, 9.824], [-3.159, 0.0, 9.824], [-3.159, -3.104, 9.824], [-6.317, -7.76, 9.824], [-6.317, -4.656, 9.824], [-6.317, -1.552, 9.824], [-6.317, -10.863, 9.824], [-6.317, 1.552, 9.824], [-8.246, -7.76, 9.824], [-8.246, -4.656, 9.824], [-8.246, -1.552, 9.824], [-8.246, -10.863, 9.824], [-1.929, -1.552, 9.824], [-10.705, -7.76, 9.824], [-4.388, -7.76, 9.824], [-4.388, -4.656, 9.824], [-4.388, 1.552, 9.824], [-4.388, -1.552, 9.824], [-6.318, -9.311, 11.064], [-6.316, -6.207, 11.066], [-6.316, -3.103, 11.068], [-0.002, 0.001, 11.066], [-6.318, 0.0, 11.068], [-9.478, -9.312, 11.76], [-9.476, -6.208, 11.762], [-3.156, -6.212, 11.762], [-3.16, -0.004, 11.759], [-3.157, -3.108, 11.76], [-6.32, -9.311, 13.05], [-6.322, -6.208, 13.047], [-6.325, -3.103, 13.046], [-0.004, -0.003, 13.046], [-6.324, -0.001, 13.039], [-9.481, -7.762, 12.958], [-9.478, -4.658, 12.962], [-3.161, -4.659, 12.96], [-3.165, 1.547, 12.955], [-3.162, -1.557, 12.959], [-11.404, -7.76, 13.046], [-5.085, -7.759, 13.045], [-5.086, -4.656, 13.037], [-5.087, 1.55, 13.036], [-5.087, -1.552, 13.033], [-7.558, -7.762, 13.044], [-7.557, -4.659, 13.052], [-7.557, -1.554, 13.05], [-7.559, -10.868, 13.038], [-1.24, -1.556, 13.044], [-9.475, -9.313, 14.326], [-9.478, -6.213, 14.342], [-9.49, -3.11, 14.332], [-3.168, -0.002, 14.316], [-3.17, -3.112, 14.317], [-11.21, 0.117, 15.683], [-11.211, 3.151, 15.693], [-11.2, -2.896, 15.682], [-7.796, -3.177, 15.712], [-14.078, -3.309, 15.673], [-11.204, -6.022, 15.657], [-14.074, -6.446, 15.654], [-11.2, -9.238, 15.67], [-14.114, -9.423, 15.716], [-14.14, -12.444, 15.762], [-6.292, -0.215, 18.688], [-9.587, 1.464, 18.167], [-8.903, -1.868, 18.314], [-11.955, -0.655, 18.638], [-11.35, -4.08, 18.52], [-8.353, -5.203, 18.385], [-10.829, -7.398, 18.404], [-14.109, -5.476, 18.48], [-13.357, -9.177, 18.674], [-16.444, -7.606, 18.29], [-7.489, 1.202, 21.143], [-10.648, 2.753, 21.143], [-10.016, -0.661, 21.143], [-6.858, -2.213, 21.143], [-12.543, -2.523, 21.143], [-9.384, -4.075, 21.143], [-11.911, -5.937, 21.143], [-8.753, -7.489, 21.143], [-14.438, -7.8, 21.143], [-11.28, -9.351, 21.143], [-7.998, -0.718, 23.842], [-11.157, 0.834, 23.842], [-10.525, -2.58, 23.842], [-7.367, -4.132, 23.842], [-13.052, -4.443, 23.842], [-9.894, -5.995, 23.842], [-12.42, -7.857, 23.842], [-15.579, -6.305, 23.842], [-14.947, -9.719, 23.842], [-11.789, -11.271, 23.842]]}, "structure_relaxed_by_DFT": {"cell_angstrom": [[-6.317, 3.104, 0.0], [-6.317, -12.415, 0.0], [0.0, 0.0, 29.342]], "elements": ["O", "O", "O", "O", "O", "Ru", "Ru", "Ru", "Ru", "Ru", "Ru", "Ru", "Ru", "Ru", "Ru", "O", "O", "O", "O", "O", "O", "O", "O", "O", "O", "O", "O", "O", "O", "O", "O", "O", "O", "O", "O", "Ru", "Ru", "Ru", "Ru", "Ru", "Ru", "Ru", "Ru", "Ru", "Ru", "O", "O", "O", "O", "O", "O", "O", "O", "O", "O", "O", "O", "O", "O", "O", "O", "O", "O", "O", "O", "Ru", "Ru", "Ru", "Ru", "Ru", "Ru", "Ru", "Ru", "Ru", "Ru", "O", "O", "O", "O", "O", "O", "O", "O", "O", "O", "O", "O", "O", "O", "O", "In", "In", "In", "In", "In", "In", "In", "In", "In", "In", "In", "In", "In", "In", "In", "In", "In", "In", "In", "In", "In", "In", "In", "In", "In", "In", "In", "In", "In", "In", "In", "In", "In", "In", "In", "In", "In", "In", "In", "In"], "positions_angstrom": [[-9.477, -9.313, 5.5], [-9.477, -6.209, 5.5], [-3.16, -6.209, 5.5], [-3.16, -0.001, 5.5], [-3.16, -3.105, 5.5], [-6.318, -9.313, 6.749], [-6.318, -6.209, 6.749], [-6.318, -3.105, 6.749], [-0.001, -0.002, 6.749], [-6.318, -0.002, 6.749], [-9.477, -7.761, 6.582], [-9.477, -4.657, 6.582], [-3.16, -4.657, 6.582], [-3.16, 1.551, 6.582], [-3.16, -1.553, 6.582], [-11.432, -7.761, 6.62], [-5.114, -7.761, 6.62], [-5.114, -4.657, 6.62], [-5.114, 1.55, 6.62], [-5.114, -1.553, 6.62], [-7.522, -7.761, 6.62], [-7.522, -4.658, 6.62], [-7.522, -1.554, 6.62], [-7.522, -10.865, 6.62], [-1.205, -1.554, 6.62], [-9.477, -9.312, 7.896], [-9.477, -6.208, 7.896], [-3.159, -6.208, 7.896], [-3.159, -0.001, 7.896], [-3.159, -3.104, 7.896], [-6.317, -9.312, 8.608], [-6.317, -6.208, 8.608], [-6.317, -3.104, 8.608], [-0.0, -0.0, 8.608], [-6.317, -0.0, 8.608], [-9.476, -9.311, 9.824], [-9.476, -6.208, 9.824], [-3.159, -6.208, 9.824], [-3.159, 0.0, 9.824], [-3.159, -3.104, 9.824], [-6.317, -7.76, 9.824], [-6.317, -4.656, 9.824], [-6.317, -1.552, 9.824], [-6.317, -10.863, 9.824], [-6.317, 1.552, 9.824], [-8.246, -7.76, 9.824], [-8.246, -4.656, 9.824], [-8.246, -1.552, 9.824], [-8.246, -10.863, 9.824], [-1.929, -1.552, 9.824], [-10.705, -7.76, 9.824], [-4.388, -7.76, 9.824], [-4.388, -4.656, 9.824], [-4.388, 1.552, 9.824], [-4.388, -1.552, 9.824], [-6.318, -9.312, 11.052], [-6.318, -6.208, 11.054], [-6.319, -3.103, 11.057], [-0.002, -0.001, 11.054], [-6.319, 0.0, 11.058], [-9.483, -9.309, 11.728], [-9.481, -6.208, 11.728], [-3.161, -6.212, 11.729], [-3.164, 0.0, 11.729], [-3.16, -3.107, 11.729], [-6.322, -9.309, 13.034], [-6.324, -6.207, 13.036], [-6.326, -3.105, 13.041], [-0.007, 0.0, 13.035], [-6.327, -0.001, 13.043], [-9.484, -7.759, 12.924], [-9.481, -4.658, 12.926], [-3.163, -4.66, 12.925], [-3.168, 1.553, 12.923], [-3.165, -1.554, 12.924], [-11.401, -7.756, 13.032], [-5.082, -7.757, 13.03], [-5.083, -4.656, 13.026], [-5.085, 1.555, 13.032], [-5.084, -1.552, 13.03], [-7.567, -7.762, 13.023], [-7.565, -4.659, 13.034], [-7.564, -1.554, 13.042], [-7.565, -10.866, 13.022], [-1.246, -1.555, 13.036], [-9.477, -9.3, 14.28], [-9.48, -6.21, 14.293], [-9.49, -3.115, 14.28], [-3.167, 0.003, 14.264], [-3.168, -3.114, 14.265], [-11.19, 0.088, 15.612], [-11.201, 3.14, 15.608], [-11.178, -2.919, 15.63], [-7.794, -3.179, 15.633], [-14.078, -3.292, 15.602], [-11.19, -6.046, 15.612], [-14.083, -6.407, 15.586], [-11.194, -9.247, 15.613], [-14.122, -9.368, 15.646], [-14.13, -12.409, 15.663], [-6.303, -0.194, 18.627], [-9.626, 1.513, 18.031], [-8.907, -1.808, 18.198], [-11.944, -0.622, 18.585], [-11.326, -4.096, 18.453], [-8.313, -5.161, 18.304], [-10.839, -7.415, 18.349], [-14.098, -5.427, 18.401], [-13.332, -9.25, 18.629], [-16.417, -7.612, 18.202], [-7.493, 1.197, 21.068], [-10.652, 2.749, 21.068], [-10.02, -0.666, 21.068], [-6.861, -2.218, 21.068], [-12.547, -2.528, 21.068], [-9.388, -4.08, 21.068], [-11.915, -5.942, 21.068], [-8.756, -7.494, 21.068], [-14.442, -7.804, 21.068], [-11.283, -9.356, 21.068], [-8.002, -0.723, 23.767], [-11.16, 0.829, 23.767], [-10.529, -2.585, 23.767], [-7.37, -4.137, 23.767], [-13.056, -4.448, 23.767], [-9.897, -5.999, 23.767], [-12.424, -7.862, 23.767], [-15.582, -6.31, 23.767], [-14.951, -9.724, 23.767], [-11.792, -11.276, 23.767]]}, "work_of_adhesion_is_capped": "The calculated work to part is larger than the metal's own work of cohesion, so the work of adhesion is the latter. The work to part is the interface's, and a margin of under about 0.1 J/m² doesn't settle which would break first.", "notes_on_the_results": {"known_limit": "There is no Hubbard U, and no spin unless the metal is a magnet, so the oxide's metal ions at the cut face may be poorly described. ", "warnings": ["The first layer's atoms have moved sideways against one another by 1.5 Å in rms, so that layer has turned or rearranged under the rest of the film, and the results are for that structure. In PET-MAD this placing takes 1.55 J/m² to part, against a median of 1.55 for all 16.", "By PET-MAD's energies of known phases, these two would react, by 0.61 eV an atom. This is their contact before any new phase has grown."]}, "run_times": ["search of a film's placings with PET-MAD (130 atoms): 153 s on 16 vCPUs (Intel Xeon).", "r²SCAN+rVV10 relaxation of a slab, 5 runs (40 to 130 atoms): 50 to 541 s each on 16 vCPUs (AMD EPYC)."]}